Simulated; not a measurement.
{"material": "amorphous SiO₂/largely crystalline HfO₂ with an oxide layer of 50% Ag and 50% Lu, at 10.9×10¹⁴ cations/cm²", "family": "thinner and thicker dipole layers between amorphous silica and largely crystalline hafnia", "design": {"dopant": "Lu", "codopant": "Ag", "share": 50, "cations": 12}, "added_cations_1e14_per_cm2": {"Ag": 5.44, "Lu": 5.44}, "method": "Learned potentials made this structure. NEP89 quenched the two films, and PET-MAD relaxed them, and then, with every mass set to 25 u, melted the middle of the stack at 5000 K, held it at 3200 K for 4.5 ps, cooled it to 1400 K in 9 ps and then to 100 K, and relaxed it. r²SCAN at 500 eV (PAW, Γ point, dipole correction) then relaxed it for up to 12 steps, towards 0.12 eV/Å. Atoms tagged 0 stayed where the potentials put them, and those tagged 2 moved as one body. The undoped stacks' and crystalline oxides' values were calculated beforehand in the DFT code, with the same PAW files. A threshold shift is the vacuum step of a blank, which is the same stack with a layer of HfO₂, less this stack's. The blank's layer has as many cations as this one. What HSE06 adds to the blank is taken from a blank with eight. No cell was tested for whether bonds still join the silica to the hafnia.", "check_against_measurements": "At this dose the method failed its check. With La, Al and Y, mean shifts from the blank were 0.37 V off, where predicting no shift gives 0.29, though the three came out in the measured order. From the stack with no layer, which wasn't the check's zero, they were 0.20 V off. The measured values were interpolated or scaled from other doses, and the other elements and quantities are unchecked at this one. No measured shift was compared for Ag. No measured shift was compared for Lu.", "limits": "There is no silicon channel, gate metal or fixed charge, and the layer was put at the interface by hand. The potentials have no explicit long-range electrostatics. PET-MAD's energies favour large dipoles more than r²SCAN's do, so it probably exaggerates differences between layers. The slab's free faces can set its gap. The melt's height is fixed by an assumed volume for each oxide, which the added thickness mostly repeats.", "note": "This is one small glass. Its step scatters from glass to glass by 0.6 to 1.2 V, depending on the layer, so only the mean of many is a prediction. A state's shares are as the DFT code divides it among the atoms, and another division would give other shares.", "zero_of_the_shifts": "The blank only adds HfO₂ to HfO₂, which should shift nothing, yet its vacuum step lies 0.41 ± 0.05 V from that of the stack with no layer, for an unknown cause. So the zero of these shifts is unsure by about that much, and those from the blank were mostly more negative than the measured ones.", "threshold_shift_of_all_cells_V": {"mean": -1.001, "standard_error": 0.092, "cells": 122, "mean_from_the_stack_with_no_layer": -0.573}, "r2SCAN": {"vacuum_step_hafnia_less_silica_eV": 1.268, "slab_gap_eV": 1.869, "highest_filled_state_shares": {"O": 0.53, "Si": 0.0, "Hf": 0.03, "Ag": 0.44, "Lu": 0.01}, "lowest_empty_state_shares": {"O": 0.49, "Si": 0.07, "Hf": 0.0, "Ag": 0.44, "Lu": 0.0}, "threshold_shift_V": -3.097, "largest_force_left_eV_per_angstrom": 0.792, "dopants": {"Ag": {"effective_coordination_number": 3.37, "oxygen_bond_angstrom": 2.322, "share_of_its_oxygens_on_Si": 0.48, "share_of_its_oxygens_on_Hf": 0.71}, "Lu": {"effective_coordination_number": 5.71, "oxygen_bond_angstrom": 2.225, "share_of_its_oxygens_on_Si": 0.08, "share_of_its_oxygens_on_Hf": 0.96}}, "Si_O_Si_bridges": 42, "oxygens_on_one_Si": 12, "O_O_bonds": 0}, "structure_from_the_learned_potentials": {"cell_angstrom": [10.5, 10.5, 30.0], "elements": "O Si O O O O Si O O O Si O O O Si O O Si O Si O Si O O O Si O Si Si O Si Si O O O O Si O O O O O Si O O O O O Si Si Si Si O O O O O O O O Si O O Si Si Si O O Si O Si O O Hf O Hf Hf Hf Hf O Hf O Hf Hf O O Hf O Hf O Hf O Hf O O Hf O O O Hf O Hf O O O O O O O O O O Hf O O O O O O O O O O O Hf Hf Hf O Hf O O Hf O O O O Hf O Hf O Hf O O O O Ag Lu Lu Ag Ag Lu O Lu Ag O Lu O O O O O O Ag O Ag Lu O O", "tags": "010100001001101001000101011101000010001111011110110101011011111010010011112211221221121212112222111112212221122121222111122212211112121112222121111111111111111111111111", "positions_angstrom": [[2.121, 7.28, 5.38], [6.431, 8.354, 10.106], [10.264, 1.556, 8.115], [5.343, 7.215, 13.18], [2.691, 8.242, 7.869], [8.355, 8.876, 6.934], [4.831, 10.38, 6.264], [0.05, 10.174, 6.154], [9.689, 1.744, 13.512], [6.27, 8.581, 8.502], [0.687, 0.964, 6.891], [1.458, 7.297, 10.046], [1.227, 2.457, 10.147], [10.127, 7.461, 5.751], [0.163, 0.477, 13.124], [0.096, 8.623, 8.167], [5.405, 4.219, 6.53], [6.095, 5.387, 10.146], [1.073, 3.748, 7.72], [0.381, 2.865, 8.874], [3.674, 9.359, 5.685], [8.732, 3.964, 10.597], [3.021, 3.514, 5.857], [7.668, 9.305, 10.717], [0.8, 4.905, 5.396], [3.769, 4.351, 12.057], [9.426, 5.062, 11.535], [4.17, 4.69, 17.739], [0.868, 6.426, 5.964], [5.085, 4.809, 11.241], [1.425, 3.586, 6.144], [3.498, 0.993, 8.486], [4.831, 1.484, 5.79], [4.603, 10.494, 7.856], [7.58, 8.793, 13.411], [6.742, 6.724, 6.773], [9.913, 8.779, 6.705], [4.023, 2.496, 8.088], [3.192, 0.793, 10.064], [0.624, 6.804, 12.518], [7.39, 0.686, 12.677], [7.294, 4.341, 10.02], [6.857, 8.356, 7.016], [0.238, 4.43, 13.775], [0.57, 10.276, 14.523], [9.639, 3.762, 9.299], [6.806, 6.817, 10.45], [1.055, 6.288, 7.582], [1.944, 6.854, 11.54], [10.022, 5.63, 12.934], [1.317, 7.613, 8.472], [8.07, 9.752, 12.275], [0.813, 2.128, 5.742], [9.708, 10.011, 12.16], [2.126, 0.716, 7.634], [2.951, 7.948, 12.182], [4.654, 9.756, 13.248], [6.137, 9.443, 6.02], [8.601, 2.53, 11.334], [2.587, 5.374, 11.575], [4.546, 8.392, 12.422], [3.291, 2.84, 11.688], [4.1, 4.318, 13.622], [5.452, 5.758, 7.143], [8.202, 2.097, 12.852], [3.242, 7.932, 6.352], [4.287, 6.706, 6.536], [5.073, 8.691, 10.883], [4.372, 2.923, 6.545], [5.309, 5.519, 8.75], [2.32, 1.722, 11.095], [8.834, 6.3, 13.778], [6.982, 2.502, 20.181], [7.051, 7.146, 14.545], [2.458, 3.441, 22.599], [4.208, 4.855, 23.085], [5.643, 3.588, 14.851], [9.166, 3.29, 20.42], [4.208, 10.102, 23.098], [5.962, 5.967, 22.804], [3.844, 1.452, 17.019], [9.457, 3.437, 22.603], [0.708, 4.852, 23.085], [5.736, 10.315, 14.851], [8.466, 8.179, 19.582], [2.458, 0.715, 22.802], [9.364, 10.144, 19.882], [4.207, 8.728, 24.57], [5.945, 0.766, 19.597], [7.704, 3.48, 24.558], [0.81, 3.422, 15.472], [5.092, 1.697, 15.052], [9.459, 2.186, 24.187], [2.457, 8.689, 22.615], [4.204, 3.483, 24.556], [0.709, 10.101, 23.098], [8.653, 4.538, 18.719], [0.01, 4.812, 20.676], [2.158, 0.194, 17.744], [9.122, 6.186, 19.809], [3.86, 1.369, 19.165], [7.71, 4.853, 23.088], [0.707, 6.287, 24.616], [7.549, 10.147, 20.98], [4.208, 1.044, 24.615], [5.955, 3.443, 22.601], [5.955, 8.69, 22.615], [0.03, 6.852, 18.642], [6.683, 6.261, 19.574], [0.708, 1.043, 24.617], [0.711, 3.481, 24.556], [5.786, 1.425, 17.67], [2.458, 7.434, 24.194], [4.738, 6.155, 17.314], [7.713, 6.287, 24.618], [9.458, 0.71, 22.807], [5.96, 0.715, 22.804], [0.687, 9.981, 20.802], [4.11, 3.648, 16.478], [2.088, 1.96, 15.828], [9.837, 1.636, 19.696], [9.459, 5.965, 22.8], [9.456, 8.686, 22.613], [4.208, 6.288, 24.614], [6.037, 4.365, 20.436], [7.706, 10.1, 23.1], [5.958, 2.191, 24.185], [2.81, 8.006, 18.878], [1.683, 6.418, 17.798], [7.891, 4.85, 21.112], [4.181, 10.164, 16.169], [2.459, 2.191, 24.184], [6.009, 8.451, 15.746], [2.457, 5.967, 22.8], [8.008, 7.014, 16.443], [2.43, 7.459, 16.255], [0.634, 0.408, 16.531], [7.708, 1.042, 24.62], [9.46, 7.433, 24.194], [0.708, 8.728, 24.57], [5.96, 7.436, 24.196], [4.247, 4.9, 21.024], [7.703, 8.727, 24.572], [9.902, 9.888, 17.704], [0.913, 4.963, 16.547], [2.999, 2.821, 20.52], [7.742, 9.009, 17.333], [7.896, 1.74, 17.11], [3.075, 6.841, 20.688], [8.745, 4.635, 15.366], [4.281, 8.3, 17.23], [6.13, 5.528, 15.156], [2.604, 10.01, 19.823], [1.339, 8.08, 14.498], [10.036, 2.15, 16.396], [6.912, 5.456, 17.45], [7.277, 3.135, 13.614], [7.77, 0.302, 18.647], [5.819, 9.116, 18.594], [7.12, 3.556, 16.364], [4.566, 9.984, 20.838], [5.412, 4.079, 18.581], [9.462, 10.43, 9.622], [7.565, 0.126, 15.796], [3.678, 6.338, 14.752], [6.376, 8.275, 20.464], [1.463, 0.91, 12.221], [2.782, 4.871, 18.52]]}, "structure_after_r2SCAN": {"cell_angstrom": [10.5, 10.5, 30.0], "elements": "O Si O O O O Si O O O Si O O O Si O O Si O Si O Si O O O Si O Si Si O Si Si O O O O Si O O O O O Si O O O O O Si Si Si Si O O O O O O O O Si O O Si Si Si O O Si O Si O O Hf O Hf Hf Hf Hf O Hf O Hf Hf O O Hf O Hf O Hf O Hf O O Hf O O O Hf O Hf O O O O O O O O O O Hf O O O O O O O O O O O Hf Hf Hf O Hf O O Hf O O O O Hf O Hf O Hf O O O O Ag Lu Lu Ag Ag Lu O Lu Ag O Lu O O O O O O Ag O Ag Lu O O", "tags": "010100001001101001000101011101000010001111011110110101011011111010010011112211221221121212112222111112212221122121222111122212211112121112222121111111111111111111111111", "positions_angstrom": [[2.121, 7.28, 5.38], [6.4, 8.362, 10.105], [10.264, 1.556, 8.115], [5.305, 7.313, 13.047], [2.691, 8.242, 7.869], [8.355, 8.876, 6.934], [4.831, 10.38, 6.264], [0.05, 10.174, 6.154], [9.66, 1.771, 13.482], [6.27, 8.581, 8.502], [0.687, 0.964, 6.891], [1.437, 7.319, 10.034], [1.258, 2.509, 10.126], [10.127, 7.461, 5.751], [0.136, 0.506, 13.101], [0.096, 8.623, 8.167], [5.405, 4.219, 6.53], [6.092, 5.387, 10.146], [1.073, 3.748, 7.72], [0.381, 2.865, 8.874], [3.674, 9.359, 5.685], [8.75, 4.035, 10.517], [3.021, 3.514, 5.857], [7.617, 9.325, 10.699], [0.8, 4.905, 5.396], [3.728, 4.418, 12.042], [9.361, 5.209, 11.416], [4.119, 4.772, 17.637], [0.868, 6.426, 5.964], [5.049, 4.819, 11.204], [1.425, 3.586, 6.144], [3.498, 0.993, 8.486], [4.831, 1.484, 5.79], [4.603, 10.494, 7.856], [7.424, 9.039, 13.404], [6.742, 6.724, 6.773], [9.913, 8.779, 6.705], [4.023, 2.496, 8.088], [3.192, 0.83, 10.064], [0.561, 6.874, 12.472], [7.355, 0.854, 12.501], [7.27, 4.327, 9.983], [6.857, 8.356, 7.016], [0.074, 4.555, 13.72], [0.556, 10.288, 14.471], [9.66, 3.823, 9.222], [6.78, 6.826, 10.449], [1.055, 6.288, 7.582], [1.906, 6.901, 11.54], [9.885, 5.745, 12.861], [1.317, 7.613, 8.472], [8.002, 9.883, 12.212], [0.813, 2.128, 5.742], [9.656, 10.059, 12.123], [2.126, 0.716, 7.634], [2.892, 8.021, 12.14], [4.61, 9.876, 13.098], [6.137, 9.443, 6.02], [8.773, 2.596, 11.255], [2.545, 5.421, 11.537], [4.476, 8.484, 12.33], [3.279, 2.881, 11.709], [4.086, 4.484, 13.589], [5.452, 5.758, 7.143], [8.242, 2.213, 12.744], [3.242, 7.932, 6.352], [4.287, 6.706, 6.536], [5.001, 8.721, 10.779], [4.372, 2.923, 6.545], [5.309, 5.519, 8.75], [2.323, 1.762, 11.1], [8.71, 6.58, 13.558], [7.063, 2.733, 19.969], [6.957, 7.267, 14.374], [2.478, 3.653, 22.408], [4.229, 5.067, 22.894], [5.773, 3.745, 14.696], [9.196, 3.47, 20.266], [4.228, 10.315, 22.907], [5.983, 6.179, 22.614], [3.862, 1.647, 16.85], [9.477, 3.65, 22.412], [0.728, 5.065, 22.894], [5.748, 10.478, 14.679], [8.494, 8.341, 19.392], [2.478, 0.927, 22.611], [9.4, 10.328, 19.715], [4.227, 8.941, 24.379], [5.988, 0.98, 19.426], [7.725, 3.692, 24.367], [0.716, 3.568, 15.389], [5.119, 1.872, 14.829], [9.479, 2.399, 23.996], [2.478, 8.901, 22.424], [4.225, 3.695, 24.365], [0.73, 10.313, 22.907], [8.7, 4.811, 18.506], [0.047, 5.007, 20.516], [2.191, 0.448, 17.615], [9.188, 6.376, 19.687], [3.905, 1.626, 19.011], [7.73, 5.065, 22.897], [0.728, 6.499, 24.425], [7.566, 10.33, 20.782], [4.229, 1.256, 24.424], [5.976, 3.655, 22.41], [5.976, 8.903, 22.424], [0.232, 7.048, 18.571], [6.623, 6.454, 19.35], [0.729, 1.255, 24.426], [0.731, 3.694, 24.365], [5.793, 1.585, 17.477], [2.479, 7.646, 24.003], [4.481, 6.311, 17.227], [7.734, 6.499, 24.428], [9.478, 0.922, 22.616], [5.981, 0.928, 22.614], [0.713, 10.196, 20.636], [4.085, 3.75, 16.369], [2.016, 2.128, 15.589], [9.897, 1.826, 19.597], [9.48, 6.177, 22.61], [9.477, 8.899, 22.423], [4.229, 6.5, 24.423], [6.061, 4.607, 20.259], [7.727, 10.313, 22.909], [5.979, 2.403, 23.995], [2.893, 8.286, 18.776], [1.941, 6.641, 17.823], [7.928, 5.097, 20.907], [4.186, 10.351, 15.975], [2.48, 2.404, 23.993], [6.01, 8.609, 15.64], [2.477, 6.18, 22.609], [7.997, 7.215, 16.3], [2.392, 7.734, 16.182], [0.667, 0.554, 16.413], [7.729, 1.254, 24.429], [9.48, 7.646, 24.003], [0.729, 8.941, 24.379], [5.98, 7.648, 24.005], [4.278, 5.139, 20.839], [7.724, 8.939, 24.381], [9.93, 10.009, 17.555], [1.17, 5.119, 16.382], [2.903, 3.118, 20.29], [7.736, 9.254, 17.184], [7.866, 1.98, 16.9], [3.221, 7.177, 20.606], [9.801, 6.139, 16.416], [4.32, 8.529, 17.066], [5.996, 5.735, 15.112], [2.647, 10.314, 19.704], [0.881, 7.774, 14.648], [10.037, 2.285, 16.373], [6.894, 5.569, 17.236], [7.309, 3.314, 13.387], [7.828, 0.542, 18.471], [5.865, 9.34, 18.419], [7.158, 3.766, 16.131], [4.619, 10.198, 20.652], [5.438, 4.246, 18.414], [9.626, 10.449, 9.736], [7.55, 0.34, 15.617], [3.503, 6.393, 14.728], [6.38, 8.464, 20.292], [1.416, 0.942, 12.167], [2.754, 4.886, 18.48]]}, "run_times": ["melt and quench of 2 cells with the learned potential PET-MAD, 64 runs (168 atoms): 2,308 to 5,326 s each on 4 vCPUs (AMD EPYC, Intel Xeon).", "r²SCAN relaxation, 125 runs (168 atoms): 147 to 1,434 s each on 16 vCPUs (AMD EPYC, Intel Xeon).", "HSE06 single point, 4 runs (168 atoms): 546 to 1,213 s each on 16 vCPUs (AMD EPYC, Intel Xeon)."]}